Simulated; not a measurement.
{"formula": "ScCu3", "space_group": "R-3m", "property": "Bader charges", "method": {"name": "r²SCAN, with Bader's analysis of the density", "program": "our DFT code", "known_error": "In our tests on over 100 crystals, our DFT code's and VASP's mean charges of an element differed by 0.01 e in the median, and by about 0.3 e at most, in perchlorates, where our DFT code's match a calculation with all the electrons."}, "notes": ["Sites are numbered by element in the order of the structure's list, and are given only where an element's atoms differ by 0.05 e or more.", "A Bader charge is not an oxidation state: in a salt it's usually smaller, and in an alloy it also counts how the atoms share the space.", "Our own script averages the atoms' charges, and gives any maximum of the density on a bond between two like atoms of a non-metal or metalloid to those atoms.", "Electrons between the atoms, as in an electride, count as an atom's unless the density has a maximum there."], "values": {"mean_charges_e": {"Sc": 1.56, "Cu": -0.52}, "charges_of_unlike_sites_e": {"Sc1": 1.64, "Sc2": 1.52, "Cu1": -0.74, "Cu2": -0.38, "Cu3": -0.53}, "mean_basin_volumes_Å3": {"Sc": 11.5, "Cu": 15.0}}, "structure": {"cell": {"a": 4.915, "c": 24.341}, "sites": [["Sc", "3a", 0, 0, 0], ["Sc", "6c", 0, 0, 0.1413], ["Cu", "3b", 0, 0, 0.5], ["Cu", "6c", 0, 0, 0.3329], ["Cu", "18h", 0.1657, 0.8343, 0.2498]], "relaxed_in": "r²SCAN", "starting_structure": "a calculated one from the Open Quantum Materials Database"}, "ground_state": {"method": "r²SCAN", "program": "our DFT code", "energy_above_hull_meV_per_atom": 32, "magnetic_order": "none"}, "run_times": {"this_property": ["Our DFT code, r²SCAN single point with Bader charges (12 atoms, 500 k-points): 70 s on 4 vCPUs (Intel Xeon)."]}}